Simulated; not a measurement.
{"material": "amorphous SiO₂/largely crystalline HfO₂ with an oxide layer of 75% Lu and 25% Be", "family": "dipole layers between amorphous silica and largely crystalline hafnia", "design": {"dopant": "Lu", "codopant": "Be", "share": 25}, "added_cations_1e14_per_cm2": {"Be": 1.81, "Lu": 5.44}, "method": "Learned potentials made this structure. NEP89 quenched the two films, and PET-MAD relaxed them, and then, with every mass set to 25 u, melted the middle of the stack at 5000 K, held it at 3200 K for 4.5 ps, cooled it to 1400 K in 9 ps and then to 100 K, and relaxed it. r²SCAN at 500 eV (PAW, Γ point, dipole correction) then relaxed it for up to 12 steps, towards 0.12 eV/Å. Atoms tagged 0 stayed where the potentials put them, and those tagged 2 moved as one body. The undoped stacks' and crystalline oxides' values were calculated beforehand in the DFT code, with the same PAW files. A threshold shift is the vacuum step of a blank, which is the same stack with a layer of HfO₂, less this stack's.", "check_against_measurements": "This method missed its check: for six elements, differences between mean shifts were 0.32 V off, where 0.25 was allowed and predicting no change gives 0.44. That supports a large change's direction, and not its size. The other quantities are unchecked. No measured shift was compared for Be. No measured shift was compared for Lu.", "limits": "There is no silicon channel, gate metal or fixed charge, and the layer was put at the interface by hand. The potentials have no explicit long-range electrostatics. PET-MAD's energies favour large dipoles more than r²SCAN's do, so it probably exaggerates differences between layers. The slab's free faces can set its gap. The melt's height is fixed by an assumed volume for each oxide, which the added thickness mostly repeats.", "note": "This is one small glass. Its step scatters from glass to glass by 0.6 to 1.2 V, depending on the layer, so only the mean of many is a prediction. A state's shares are as the DFT code divides it among the atoms, and another division would give other shares.", "zero_of_the_shifts": "The blank only adds HfO₂ to HfO₂, which should shift nothing, yet its vacuum step lies 0.26 ± 0.05 V from that of the stack with no layer, for an unknown cause. So the zero of these shifts is unsure by about that much, and those from the blank were mostly more negative than the measured ones. This layer's mean shift is negative from the blank and positive from the stack with no layer, so the calculation doesn't show which way it moves a threshold.", "threshold_shift_of_all_cells_V": {"mean": -0.246, "standard_error": 0.077, "cells": 128, "mean_from_the_stack_with_no_layer": 0.019}, "r2SCAN": {"vacuum_step_hafnia_less_silica_eV": -1.045, "slab_gap_eV": 3.71, "highest_filled_state_shares": {"O": 0.9, "Si": 0.0, "Hf": 0.01, "Lu": 0.09, "Be": 0.0}, "lowest_empty_state_shares": {"O": 0.39, "Si": 0.0, "Hf": 0.6, "Lu": 0.01, "Be": 0.0}, "threshold_shift_V": -0.184, "largest_force_left_eV_per_angstrom": 0.105, "dopants": {"Be": {"effective_coordination_number": 3.35, "oxygen_bond_angstrom": 1.61, "share_of_its_oxygens_on_Si": 0.29, "share_of_its_oxygens_on_Hf": 0.71}, "Lu": {"effective_coordination_number": 5.25, "oxygen_bond_angstrom": 2.242, "share_of_its_oxygens_on_Si": 0.48, "share_of_its_oxygens_on_Hf": 0.6}}, "Si_O_Si_bridges": 41, "oxygens_on_one_Si": 13, "O_O_bonds": 0}, "structure_from_the_learned_potentials": {"cell_angstrom": [10.5, 10.5, 29.0], "elements": "O Si O O Si Si O O O O O Si O Si O Si O O Si O O O O Si Si O Si O Si O Si O O O Si Si O O Si O O O Si O Si O Si Si Si O O O Si Si O O O Si O O O O O O O Si O O O O O O O O O Hf Hf O O O O O O O O Hf O O O O O O O Hf O O O O O O Hf Hf O O O O Hf O Hf Hf O O O Hf Hf O O O O Hf O O O Hf O Hf O O O Hf Hf Hf O Hf O Hf O Hf Hf Hf Hf O O Hf O O O O O Lu Lu O Be O Lu Lu O O Be Lu O Lu O", "tags": "1000001100100110001011011011110010101011100100010011000011100010000010102122111222221221122212122111122111111221111212211121222222222211112211111111111111111111111", "positions_angstrom": [[8.756, 9.329, 9.754], [5.124, 1.172, 6.349], [5.323, 3.706, 8.687], [8.865, 1.651, 6.052], [7.66, 2.62, 6.571], [10.136, 1.412, 7.022], [7.78, 0.196, 12.076], [3.576, 0.416, 10.744], [8.237, 4.099, 6.318], [4.528, 6.225, 8.693], [8.097, 7.582, 11.494], [8.641, 9.618, 8.179], [7.549, 8.554, 5.327], [3.898, 3.134, 13.514], [3.249, 2.961, 12.044], [0.167, 6.698, 8.713], [8.772, 8.165, 7.477], [3.753, 8.69, 9.154], [3.34, 10.234, 9.416], [9.89, 0.076, 7.9], [9.192, 4.175, 10.235], [4.898, 4.45, 13.682], [0.75, 8.021, 7.917], [9.392, 8.348, 10.857], [5.226, 0.556, 14.785], [2.434, 0.303, 8.213], [6.598, 6.984, 11.282], [6.937, 5.38, 11.205], [2.194, 3.785, 11.119], [3.172, 4.435, 10.005], [5.025, 7.752, 8.738], [9.002, 6.321, 5.508], [6.39, 1.658, 10.314], [10.246, 2.674, 8.051], [7.775, 1.519, 11.223], [6.013, 2.256, 8.884], [9.109, 2.164, 15.294], [3.163, 4.462, 7.29], [10.034, 2.848, 9.713], [1.443, 4.764, 12.196], [7.086, 4.15, 15.023], [3.552, 1.296, 5.969], [1.809, 5.321, 6.987], [4.138, 9.834, 15.009], [9.44, 5.14, 6.537], [1.423, 5.681, 8.54], [2.34, 0.419, 6.603], [8.24, 4.406, 11.57], [8.935, 7.883, 5.868], [7.305, 10.165, 7.454], [4.61, 1.701, 13.796], [7.743, 2.932, 12.07], [4.047, 4.688, 8.682], [1.264, 8.144, 6.368], [5.156, 1.198, 7.987], [0.493, 4.634, 6.267], [6.147, 7.703, 9.888], [5.724, 4.974, 15.012], [9.146, 1.615, 10.294], [9.471, 5.82, 8.014], [0.996, 1.225, 6.197], [10.416, 8.448, 5.464], [9.095, 4.948, 12.837], [2.024, 6.709, 6.121], [6.22, 2.295, 5.859], [6.49, 9.203, 6.406], [7.465, 2.416, 8.175], [5.609, 8.139, 7.262], [10.33, 7.166, 10.213], [2.268, 9.375, 6.08], [1.035, 2.917, 10.349], [5.518, 10.246, 5.671], [4.399, 5.124, 23.623], [3.381, 5.514, 18.995], [6.883, 10.373, 21.855], [8.358, 3.374, 23.242], [7.971, 7.059, 16.155], [5.9, 8.758, 20.008], [0.567, 5.016, 14.679], [1.633, 3.37, 21.856], [4.401, 8.622, 23.619], [6.88, 3.374, 21.86], [9.606, 3.382, 21.655], [4.401, 1.623, 23.62], [1.318, 3.97, 17.614], [5.768, 5.124, 22.15], [4.359, 10.375, 21.663], [2.228, 7.263, 13.549], [8.725, 5.332, 19.718], [1.634, 6.87, 21.859], [1.959, 1.618, 23.67], [9.653, 1.625, 23.608], [9.04, 5.231, 16.39], [0.52, 5.121, 22.142], [9.395, 3.212, 18.524], [7.213, 8.624, 23.671], [1.958, 5.118, 23.672], [0.913, 5.105, 20.0], [0.825, 1.912, 19.85], [5.652, 1.176, 20.001], [10.032, 8.936, 18.154], [0.523, 8.619, 22.139], [4.355, 6.876, 21.664], [8.435, 8.708, 19.745], [6.196, 5.168, 20.085], [8.4, 1.711, 20.246], [5.301, 1.758, 17.969], [4.704, 4.702, 16.302], [7.53, 6.941, 19.55], [0.524, 1.62, 22.138], [7.214, 1.622, 23.67], [0.935, 9.389, 16.921], [6.751, 0.265, 17.97], [7.833, 3.554, 19.807], [2.05, 3.451, 19.361], [1.959, 8.621, 23.67], [8.462, 8.993, 16.541], [6.882, 6.873, 21.86], [1.636, 10.371, 21.853], [10.086, 5.135, 18.138], [9.363, 0.367, 18.387], [3.383, 7.2, 16.017], [9.652, 5.126, 23.616], [5.146, 4.981, 18.306], [9.654, 8.622, 23.611], [8.359, 6.872, 23.243], [4.354, 3.379, 21.665], [9.606, 6.874, 21.654], [7.212, 5.123, 23.673], [3.104, 3.369, 23.249], [8.36, 10.372, 23.24], [5.771, 1.623, 22.148], [9.609, 10.374, 21.654], [3.106, 10.369, 23.246], [0.653, 8.44, 19.897], [9.036, 4.006, 14.768], [3.876, 0.275, 17.977], [1.978, 6.926, 19.516], [3.105, 6.869, 23.249], [5.772, 8.624, 22.148], [4.312, 9.87, 19.668], [6.47, 6.564, 17.872], [6.544, 3.378, 18.248], [7.616, 10.495, 19.721], [5.681, 1.508, 16.038], [6.664, 10.275, 14.554], [3.251, 8.396, 18.925], [3.891, 3.075, 18.602], [9.054, 7.05, 18.019], [7.824, 8.967, 13.244], [2.926, 9.105, 16.788], [5.831, 7.641, 12.538], [1.535, 4.338, 13.686], [1.121, 6.577, 17.755], [4.135, 7.776, 14.078], [8.001, 0.594, 16.242], [8.893, 7.382, 14.422], [2.654, 3.621, 14.482], [9.856, 1.762, 19.128], [2.364, 5.327, 16.155], [10.042, 8.766, 12.246], [0.263, 6.756, 13.199], [6.115, 6.573, 15.071]]}, "structure_after_r2SCAN": {"cell_angstrom": [10.5, 10.5, 29.0], "elements": "O Si O O Si Si O O O O O Si O Si O Si O O Si O O O O Si Si O Si O Si O Si O O O Si Si O O Si O O O Si O Si O Si Si Si O O O Si Si O O O Si O O O O O O O Si O O O O O O O O O Hf Hf O O O O O O O O Hf O O O O O O O Hf O O O O O O Hf Hf O O O O Hf O Hf Hf O O O Hf Hf O O O O Hf O O O Hf O Hf O O O Hf Hf Hf O Hf O Hf O Hf Hf Hf Hf O O Hf O O O O O Lu Lu O Be O Lu Lu O O Be Lu O Lu O", "tags": "1000001100100110001011011011110010101011100100010011000011100010000010102122111222221221122212122111122111111221111212211121222222222211112211111111111111111111111", "positions_angstrom": [[8.78, 9.335, 9.754], [5.124, 1.172, 6.349], [5.323, 3.706, 8.687], [8.865, 1.651, 6.052], [7.66, 2.62, 6.571], [10.136, 1.412, 7.022], [7.809, 0.232, 12.068], [2.985, 0.133, 10.923], [8.237, 4.099, 6.318], [4.528, 6.225, 8.693], [8.109, 7.634, 11.502], [8.641, 9.618, 8.179], [7.549, 8.554, 5.327], [3.857, 3.201, 13.433], [3.221, 2.982, 11.962], [0.167, 6.698, 8.713], [8.772, 8.165, 7.477], [3.753, 8.69, 9.154], [3.086, 10.11, 9.508], [9.89, 0.076, 7.9], [9.14, 4.201, 10.193], [4.849, 4.528, 13.593], [0.75, 8.021, 7.917], [9.423, 8.368, 10.867], [5.183, 0.67, 14.693], [2.434, 0.303, 8.213], [6.604, 7.053, 11.28], [6.91, 5.445, 11.184], [2.152, 3.826, 11.087], [3.146, 4.475, 9.987], [5.025, 7.752, 8.738], [9.002, 6.321, 5.508], [6.363, 1.63, 10.31], [10.246, 2.674, 8.051], [7.758, 1.549, 11.212], [6.013, 2.256, 8.884], [9.055, 2.266, 15.221], [3.163, 4.462, 7.29], [10.0, 2.875, 9.697], [1.402, 4.799, 12.168], [7.009, 4.259, 14.989], [3.552, 1.296, 5.969], [1.809, 5.321, 6.987], [4.074, 9.975, 14.934], [9.44, 5.14, 6.537], [1.423, 5.681, 8.54], [2.34, 0.419, 6.603], [8.193, 4.447, 11.526], [8.935, 7.883, 5.868], [7.305, 10.165, 7.454], [4.614, 1.779, 13.656], [7.691, 2.977, 12.028], [4.047, 4.688, 8.682], [1.264, 8.144, 6.368], [5.156, 1.198, 7.987], [0.493, 4.634, 6.267], [6.153, 7.747, 9.877], [5.644, 5.07, 14.931], [9.121, 1.642, 10.282], [9.471, 5.82, 8.014], [0.996, 1.225, 6.197], [10.416, 8.448, 5.464], [9.049, 5.004, 12.782], [2.024, 6.709, 6.121], [6.22, 2.295, 5.859], [6.49, 9.203, 6.406], [7.465, 2.416, 8.175], [5.609, 8.139, 7.262], [10.323, 7.165, 10.205], [2.268, 9.375, 6.08], [0.996, 2.965, 10.324], [5.518, 10.246, 5.671], [4.328, 5.406, 23.516], [3.32, 5.732, 19.04], [6.813, 10.655, 21.749], [8.288, 3.656, 23.136], [7.916, 7.177, 16.116], [5.853, 9.032, 19.909], [0.449, 4.977, 14.627], [1.563, 3.652, 21.75], [4.331, 8.904, 23.513], [6.81, 3.657, 21.753], [9.535, 3.664, 21.548], [4.331, 1.905, 23.513], [1.281, 4.253, 17.535], [5.698, 5.406, 22.043], [4.288, 10.658, 21.556], [2.222, 6.934, 13.991], [8.658, 5.578, 19.634], [1.563, 7.152, 21.752], [1.888, 1.9, 23.563], [9.583, 1.908, 23.502], [8.961, 5.383, 16.34], [0.45, 5.403, 22.035], [9.324, 3.455, 18.417], [7.142, 8.907, 23.564], [1.888, 5.4, 23.565], [0.827, 5.386, 19.902], [0.754, 2.198, 19.755], [5.589, 1.46, 19.891], [9.976, 9.16, 18.066], [0.453, 8.902, 22.033], [4.284, 7.158, 21.558], [8.38, 8.949, 19.632], [6.118, 5.443, 19.976], [8.345, 1.974, 20.141], [5.251, 2.022, 17.847], [4.593, 4.885, 16.204], [7.461, 7.187, 19.462], [0.453, 1.902, 22.032], [7.144, 1.905, 23.563], [0.865, 9.632, 16.831], [6.67, 0.491, 17.897], [7.763, 3.808, 19.694], [2.016, 3.743, 19.256], [1.888, 8.904, 23.564], [8.4, 9.146, 16.37], [6.812, 7.155, 21.754], [1.566, 10.653, 21.747], [10.046, 5.362, 18.068], [9.292, 0.596, 18.282], [3.537, 7.481, 16.182], [9.581, 5.408, 23.509], [5.047, 5.228, 18.217], [9.583, 8.904, 23.504], [8.289, 7.154, 23.137], [4.283, 3.661, 21.558], [9.536, 7.156, 21.548], [7.141, 5.405, 23.566], [3.034, 3.651, 23.142], [8.289, 10.654, 23.134], [5.7, 1.905, 22.042], [9.539, 10.656, 21.548], [3.035, 10.652, 23.139], [0.589, 8.7, 19.789], [8.97, 4.104, 14.744], [3.809, 0.558, 17.883], [1.921, 7.188, 19.416], [3.035, 7.152, 23.142], [5.701, 8.906, 22.041], [4.279, 10.162, 19.574], [6.432, 6.778, 17.759], [6.468, 3.652, 18.134], [7.572, 10.746, 19.641], [5.624, 1.649, 15.926], [6.591, 10.353, 14.48], [3.19, 8.686, 18.894], [3.847, 3.339, 18.492], [9.017, 7.27, 17.926], [7.813, 9.024, 13.26], [2.868, 9.399, 16.766], [5.846, 7.755, 12.519], [1.478, 4.335, 13.666], [1.095, 6.844, 17.641], [4.178, 7.851, 14.194], [7.93, 0.728, 16.172], [8.88, 7.386, 14.369], [2.616, 3.635, 14.404], [9.798, 2.019, 19.025], [2.29, 5.72, 15.959], [10.119, 8.759, 12.238], [0.191, 6.712, 13.212], [6.036, 6.677, 14.959]]}, "run_times": ["melt and quench of 2 cells with the learned potential PET-MAD, 64 runs (163 atoms): 2,660 to 5,688 s each on 4 vCPUs (AMD EPYC, Intel Xeon).", "r²SCAN relaxation, 128 runs (163 atoms): 134 to 571 s each on 16 vCPUs (AMD EPYC, Intel Xeon).", "HSE06 single point, 4 runs (163 atoms): 427 to 854 s each on 16 vCPUs (AMD EPYC, Intel Xeon)."]}